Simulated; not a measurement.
{"material": "PtSb on ZnO(10-10)", "family": "contacts to zinc oxide and gallium oxide", "design": {"semiconductor": "ZnO", "face": "(10-10)", "contact": "PtSb"}, "name": "PtSb on ZnO(10-10)", "semiconductor": "ZnO", "semiconductor_face": "(10-10)", "contact": "PtSb", "contact_structure": "relaxed from COD 1538731", "contact_space_group": "P6_3/mmc", "spin": "none, so any magnetic order is left out", "terminating_element": null, "segregated_element": null, "method": "Periodic cells of alternating semiconductor and contact, each with two interfaces and its own orientation of the contact, which takes the strain. The learned potential PET-MAD chose each cell's endings and arrangement. Our DFT code then relaxed all but the semiconductor's middle in r²SCAN (PAW, 480 eV). A barrier joins r²SCAN's Fermi level to the bulk's HSE06 band edges through the electrostatic potential in that middle, with spin–orbit coupling in the valence edge. It and the interface energy are means of the cell's two interfaces. The interface energy is against the bulk semiconductor and the strained contact, whose strain energy is the learned potential's, at the chemical potentials given, which are in the middle of any range that is left free, and against the pure element for any added atoms. That with no reservoir has each cell at the potentials that favour it least, of those that the two crystals allow. A relaxation has settled once its forces are under 0.12 eV/Å and the next step promises under 0.03 eV, or once they are under 0.35 eV/Å and two steps have gained under 0.03 eV.", "check_against_measurements": {"summary": "This method failed its comparison with measurements on such contacts. Against published electron barriers of 28 contacts on ZnO and β-Ga₂O₃, it was 0.57 eV off (root mean square), and 0.28 eV too low on average. The difference between two contacts was 0.75 eV off, which is worse than the 0.25 eV of predicting none, as it makes barriers vary with the metal far more than measured ones do. Compounds and interface energies are unchecked. That comparison came before the search was made to favour stoichiometric faces, and a rerun of most of its cases was still worse than predicting none. The calculated gaps of ZnO and β-Ga₂O₃ are only 2.50 and 4.19 eV, against a measured 3.35 (as quoted in Allen's thesis, University of Canterbury, 2008) and 4.88 (as quoted by Mock et al., Physical Review B 96, 245205, 2017), so hole barriers are probably too low. So these values are this method's, and aren't known to be a real contact's.", "properties": {}}, "notes": ["with one cell, the barrier is that of the arrangement found, and another search could give a different one", "every interface is clean and at 0 K; the search lets the outer 3 to 4 Å of each crystal mix, which for a reactive metal can take up most or all of the contact, as that may be only 11 Å thick", "the search is short and can miss the lowest arrangement, and the barriers have no image lowering or band bending", "the k-mesh is shifted to leave out the zone's centre, so states at a band's very edge aren't sampled; a negative barrier means that the Fermi level lies in the band, and its size is rough", "VASP supplied the band edges' small steps from the k-mesh to the true extrema, and the spin–orbit shift", "in choosing the cells, any more or less O than a stoichiometric face has was priced at whichever end of the semiconductor's range of chemical potentials favours it least"], "caution": "Some of these results are doubtful; see the notes after them.", "electron_barrier_eV": 0.15, "hole_barrier_eV": 2.35, "hse06_band_gap_eV": 2.5, "interface_energy_J_per_m2": 1.1, "interface_energy_with_no_reservoir_J_per_m2": 1.1, "values_are": "means over the cells", "cells_without_a_result": 0, "barrier_standard_error_eV": 0.27, "barrier_standard_error_is": "from the 0.27 eV by which such a contact's cells usually scatter", "chemical_potentials_against_the_elements_eV": {"Zn": -1.64, "O": -1.64, "Pt": -0.43, "Sb": -0.43}, "cells": [{"contact_face": "(10-10)", "contact_strains_percent": [3.4, -5.5], "area_angstrom2": 67.7, "formula": "O64Pt24Sb24Zn64", "electron_barrier_eV": 0.15, "hole_barrier_eV": 2.35, "interface_energy_J_per_m2": 1.1, "k_mesh": [6, 2, 1], "largest_force_eV_per_angstrom": 0.066, "relaxation_settled": true, "thickest_mixed_layer_angstrom": 0.0, "contact_atoms": 48, "contact_atoms_over_3.6_angstrom_from_the_semiconductors": 30, "structure_from_the_learned_potential": {"lattice_angstrom": [[0.0, 5.226, 0.0], [-12.955, 0.0, 0.0], [0.879, 0.009, 37.792]], "species": ["Sb", "Sb", "Sb", "Pt", "Pt", "Pt", "Pt", "Pt", "Pt", "Sb", "Sb", "Sb", "Zn", "Zn", "Zn", "Zn", "O", "O", "O", "O", "O", "O", "O", "Zn", "Zn", "O", "Zn", "Zn", "Zn", "Zn", "Zn", "O", "O", "Zn", "O", "O", "O", "O", "O", "O", "Zn", "Zn", "Zn", "Zn", "Zn", "O", "Zn", "O", "Zn", "O", "Zn", "O", "Zn", "O", "Zn", "O", "Zn", "O", "Zn", "O", "Zn", "O", "Zn", "O", "Zn", "O", "Zn", "O", "Zn", "O", "Zn", "O", "Zn", "O", "Zn", "O", "Zn", "O", "Zn", "O", "Zn", "O", "Zn", "O", "Zn", "O", "Zn", "O", "Zn", "O", "Zn", "O", "Zn", "O", "Zn", "O", "Zn", "O", "Zn", "O", "Zn", "O", "Zn", "O", "Zn", "O", "Zn", "O", "Zn", "Zn", "Zn", "Zn", "O", "O", "O", "O", "O", "O", "Zn", "O", "O", "Zn", "Zn", "Zn", "Zn", "Zn", "O", "Zn", "Zn", "O", "O", "O", "O", "O", "O", "O", "Zn", "Zn", "Zn", "Zn", "Sb", "Sb", "Sb", "Pt", "Pt", "Pt", "Pt", "Pt", "Pt", "Sb", "Sb", "Sb", "Sb", "Sb", "Sb", "Pt", "Pt", "Pt", "Pt", "Pt", "Pt", "Sb", "Sb", "Sb", "Sb", "Sb", "Sb", "Pt", "Pt", "Pt", "Pt", "Pt", "Pt", "Sb", "Sb", "Sb"], "cartesian_positions_angstrom": [[-4.766, 4.971, -14.304], [-9.04, 5.011, -14.167], [-0.434, 5.014, -14.158], [-2.622, 3.489, -13.518], [-6.899, 3.458, -13.523], [-11.205, 3.603, -13.371], [-11.272, 0.977, -12.767], [-2.587, 0.804, -12.699], [-6.883, 0.764, -12.617], [-4.765, 2.362, -12.234], [-8.922, 2.383, -12.114], [-0.607, 2.42, -12.084], [-1.666, 5.224, -10.374], [-11.333, 5.18, -10.377], [-4.911, 5.268, -10.424], [-8.058, 5.238, -10.365], [-4.84, 3.248, -10.319], [-8.219, 3.234, -10.246], [-1.481, 3.228, -10.231], [-11.347, 3.291, -10.058], [-0.039, 0.603, -9.382], [-3.296, 0.603, -9.389], [-9.681, 0.606, -9.379], [-6.534, 2.594, -9.362], [-3.158, 2.58, -9.36], [-6.459, 0.618, -9.337], [-9.815, 2.573, -9.189], [-12.861, 2.567, -9.155], [-0.008, 5.214, -7.487], [-3.252, 5.213, -7.491], [-9.712, 5.214, -7.486], [-3.242, 3.228, -7.525], [-6.471, 3.231, -7.522], [-6.474, 5.213, -7.455], [-9.697, 3.243, -7.37], [-0.016, 3.246, -7.347], [-11.337, 0.629, -6.565], [-1.64, 0.621, -6.562], [-4.854, 0.622, -6.549], [-8.09, 0.622, -6.548], [-4.856, 2.605, -6.554], [-8.06, 2.6, -6.509], [-1.66, 2.599, -6.502], [-11.329, 2.606, -6.471], [-4.857, 0.004, -4.662], [-4.858, 3.246, -4.699], [-1.618, 0.009, -4.671], [-1.629, 3.255, -4.661], [-11.336, 0.015, -4.673], [-11.334, 3.265, -4.636], [-8.1, 0.006, -4.662], [-8.088, 3.253, -4.665], [-6.478, 2.62, -3.74], [-6.478, 0.64, -3.74], [-3.239, 2.62, -3.74], [-3.239, 0.64, -3.74], [0.0, 2.62, -3.74], [0.0, 0.64, -3.74], [-9.716, 2.62, -3.74], [-9.716, 0.64, -3.74], [-3.239, 0.008, -1.87], [-3.239, 3.253, -1.87], [0.0, 0.008, -1.87], [0.0, 3.253, -1.87], [-9.716, 0.008, -1.87], [-9.716, 3.253, -1.87], [-6.478, 0.008, -1.87], [-6.478, 3.253, -1.87], [-4.858, 2.62, -0.935], [-4.858, 0.64, -0.935], [-1.619, 2.62, -0.935], [-1.619, 0.64, -0.935], [-11.336, 2.62, -0.935], [-11.336, 0.64, -0.935], [-8.097, 2.62, -0.935], [-8.097, 0.64, -0.935], [-1.619, 0.008, 0.935], [-1.619, 3.253, 0.935], [-11.336, 0.008, 0.935], [-11.336, 3.253, 0.935], [-8.097, 0.008, 0.935], [-8.097, 3.253, 0.935], [-4.858, 0.008, 0.935], [-4.858, 3.253, 0.935], [-3.239, 2.62, 1.87], [-3.239, 0.64, 1.87], [0.0, 2.62, 1.87], [0.0, 0.64, 1.87], [-9.716, 2.62, 1.87], [-9.716, 0.64, 1.87], [-6.478, 2.62, 1.87], [-6.478, 0.64, 1.87], [0.0, 0.008, 3.74], [0.0, 3.253, 3.74], [-9.716, 0.008, 3.74], [-9.716, 3.253, 3.74], [-6.478, 0.008, 3.74], [-6.478, 3.253, 3.74], [-3.239, 0.008, 3.74], [-3.239, 3.253, 3.74], [-1.62, 2.619, 4.663], [-1.62, 0.635, 4.699], [-11.333, 2.621, 4.664], [-11.345, 0.642, 4.663], [-8.097, 2.63, 4.674], [-8.098, 0.654, 4.635], [-4.859, 2.624, 4.672], [-4.849, 0.644, 4.661], [-8.103, 5.224, 6.47], [-4.818, 5.217, 6.504], [-11.374, 5.218, 6.508], [-1.623, 5.223, 6.556], [-11.344, 3.24, 6.547], [-1.624, 3.241, 6.549], [-4.837, 3.239, 6.561], [-8.095, 3.247, 6.564], [-6.461, 0.64, 7.348], [-9.736, 0.638, 7.365], [-12.959, 2.609, 7.458], [-0.007, 0.626, 7.523], [-3.236, 0.622, 7.527], [-9.72, 2.608, 7.486], [-3.227, 2.608, 7.492], [-6.47, 2.608, 7.487], [-6.573, 5.191, 9.159], [-9.617, 5.194, 9.183], [-12.976, 3.24, 9.338], [-3.32, 5.205, 9.365], [-12.896, 5.217, 9.363], [-9.752, 3.228, 9.376], [-6.437, 3.227, 9.38], [-3.186, 3.227, 9.388], [-8.09, 0.69, 10.053], [-4.998, 0.625, 10.236], [-11.21, 0.633, 10.245], [-1.635, 0.645, 10.324], [-11.375, 2.639, 10.365], [-1.573, 2.666, 10.419], [-8.098, 2.58, 10.374], [-4.815, 2.624, 10.373], [-5.862, 5.048, 12.091], [-10.498, 5.019, 12.111], [-1.7, 4.985, 12.238], [-12.525, 3.395, 12.621], [-3.874, 3.431, 12.696], [-8.162, 3.601, 12.756], [-8.204, 1.004, 13.382], [-12.523, 0.863, 13.526], [-3.844, 0.892, 13.522], [-6.025, 2.421, 14.161], [-10.371, 2.415, 14.167], [-1.695, 2.373, 14.309], [-3.874, 5.038, 15.916], [-8.194, 5.073, 15.798], [-12.495, 5.033, 15.926], [-6.054, 3.533, 16.549], [-10.328, 3.524, 16.555], [-1.709, 3.563, 16.656], [-6.055, 0.921, 17.313], [-10.335, 0.911, 17.334], [-1.698, 0.951, 17.357], [-3.896, 2.426, 18.063], [-8.195, 2.447, 18.044], [-12.472, 2.438, 18.079], [-6.065, 5.045, 19.713], [-10.344, 5.058, 19.751], [-1.685, 5.036, 19.731], [-8.206, 3.521, 20.462], [-12.485, 3.529, 20.482], [-3.887, 3.561, 20.436], [-8.21, 0.907, 21.238], [-12.484, 0.915, 21.249], [-3.874, 0.946, 21.14], [-6.042, 2.418, 21.866], [-10.34, 2.456, 22.001], [-1.706, 2.422, 21.878]]}, "structure_relaxed_in_r2scan": {"lattice_angstrom": [[0.0, 5.226, 0.0], [-12.955, 0.0, 0.0], [0.865, -0.024, 37.611]], "species": ["Sb", "Sb", "Sb", "Pt", "Pt", "Pt", "Pt", "Pt", "Pt", "Sb", "Sb", "Sb", "Zn", "Zn", "Zn", "Zn", "O", "O", "O", "O", "O", "O", "O", "Zn", "Zn", "O", "Zn", "Zn", "Zn", "Zn", "Zn", "O", "O", "Zn", "O", "O", "O", "O", "O", "O", "Zn", "Zn", "Zn", "Zn", "Zn", "O", "Zn", "O", "Zn", "O", "Zn", "O", "Zn", "O", "Zn", "O", "Zn", "O", "Zn", "O", "Zn", "O", "Zn", "O", "Zn", "O", "Zn", "O", "Zn", "O", "Zn", "O", "Zn", "O", "Zn", "O", "Zn", "O", "Zn", "O", "Zn", "O", "Zn", "O", "Zn", "O", "Zn", "O", "Zn", "O", "Zn", "O", "Zn", "O", "Zn", "O", "Zn", "O", "Zn", "O", "Zn", "O", "Zn", "O", "Zn", "O", "Zn", "O", "Zn", "Zn", "Zn", "Zn", "O", "O", "O", "O", "O", "O", "Zn", "O", "O", "Zn", "Zn", "Zn", "Zn", "Zn", "O", "Zn", "Zn", "O", "O", "O", "O", "O", "O", "O", "Zn", "Zn", "Zn", "Zn", "Sb", "Sb", "Sb", "Pt", "Pt", "Pt", "Pt", "Pt", "Pt", "Sb", "Sb", "Sb", "Sb", "Sb", "Sb", "Pt", "Pt", "Pt", "Pt", "Pt", "Pt", "Sb", "Sb", "Sb", "Sb", "Sb", "Sb", "Pt", "Pt", "Pt", "Pt", "Pt", "Pt", "Sb", "Sb", "Sb"], "cartesian_positions_angstrom": [[-4.759, 4.976, -14.353], [-9.012, 5.018, -14.174], [-0.405, 5.04, -14.178], [-2.63, 3.576, -13.462], [-6.856, 3.507, -13.468], [-11.172, 3.721, -13.258], [-11.288, 1.107, -12.749], [-2.533, 0.903, -12.722], [-6.879, 0.821, -12.588], [-4.745, 2.355, -12.228], [-8.908, 2.426, -12.095], [-0.593, 2.511, -12.062], [-1.676, 5.244, -10.416], [-11.34, 5.194, -10.416], [-4.94, 5.279, -10.435], [-8.061, 5.256, -10.382], [-4.841, 3.263, -10.331], [-8.226, 3.252, -10.248], [-1.47, 3.247, -10.23], [-11.356, 3.326, -10.0], [-0.057, 0.607, -9.394], [-3.304, 0.602, -9.405], [-9.685, 0.609, -9.387], [-6.536, 2.593, -9.378], [-3.158, 2.577, -9.38], [-6.476, 0.623, -9.318], [-9.821, 2.571, -9.184], [-12.863, 2.559, -9.138], [-0.012, 5.207, -7.511], [-3.254, 5.212, -7.516], [-9.716, 5.209, -7.506], [-3.241, 3.224, -7.536], [-6.473, 3.226, -7.526], [-6.478, 5.21, -7.457], [-9.695, 3.24, -7.361], [-0.023, 3.244, -7.332], [-11.342, 0.624, -6.569], [-1.644, 0.615, -6.566], [-4.851, 0.619, -6.547], [-8.097, 0.618, -6.544], [-4.856, 2.599, -6.565], [-8.059, 2.593, -6.511], [-1.668, 2.592, -6.504], [-11.33, 2.603, -6.474], [-4.856, 0.002, -4.668], [-4.858, 3.242, -4.702], [-1.618, 0.008, -4.68], [-1.63, 3.254, -4.659], [-11.336, 0.014, -4.683], [-11.334, 3.264, -4.633], [-8.101, 0.003, -4.667], [-8.087, 3.25, -4.662], [-6.478, 2.62, -3.74], [-6.478, 0.64, -3.74], [-3.239, 2.62, -3.74], [-3.239, 0.64, -3.74], [0.0, 2.62, -3.74], [0.0, 0.64, -3.74], [-9.716, 2.62, -3.74], [-9.716, 0.64, -3.74], [-3.239, 0.008, -1.87], [-3.239, 3.253, -1.87], [0.0, 0.008, -1.87], [0.0, 3.253, -1.87], [-9.716, 0.008, -1.87], [-9.716, 3.253, -1.87], [-6.478, 0.008, -1.87], [-6.478, 3.253, -1.87], [-4.858, 2.62, -0.935], [-4.858, 0.64, -0.935], [-1.619, 2.62, -0.935], [-1.619, 0.64, -0.935], [-11.336, 2.62, -0.935], [-11.336, 0.64, -0.935], [-8.097, 2.62, -0.935], [-8.097, 0.64, -0.935], [-1.619, 0.008, 0.935], [-1.619, 3.253, 0.935], [-11.336, 0.008, 0.935], [-11.336, 3.253, 0.935], [-8.097, 0.008, 0.935], [-8.097, 3.253, 0.935], [-4.858, 0.008, 0.935], [-4.858, 3.253, 0.935], [-3.239, 2.62, 1.87], [-3.239, 0.64, 1.87], [0.0, 2.62, 1.87], [0.0, 0.64, 1.87], [-9.716, 2.62, 1.87], [-9.716, 0.64, 1.87], [-6.478, 2.62, 1.87], [-6.478, 0.64, 1.87], [0.0, 0.008, 3.74], [0.0, 3.253, 3.74], [-9.716, 0.008, 3.74], [-9.716, 3.253, 3.74], [-6.478, 0.008, 3.74], [-6.478, 3.253, 3.74], [-3.239, 0.008, 3.74], [-3.239, 3.253, 3.74], [-1.621, 2.616, 4.671], [-1.62, 0.63, 4.706], [-11.332, 2.618, 4.67], [-11.346, 0.638, 4.664], [-8.097, 2.628, 4.685], [-8.098, 0.651, 4.636], [-4.859, 2.621, 4.681], [-4.848, 0.641, 4.663], [-8.101, 5.22, 6.479], [-4.81, 5.208, 6.51], [-11.375, 5.209, 6.515], [-1.622, 5.215, 6.571], [-11.338, 3.233, 6.547], [-1.626, 3.234, 6.551], [-4.834, 3.231, 6.566], [-8.091, 3.24, 6.57], [-6.454, 0.634, 7.342], [-9.738, 0.631, 7.365], [-12.956, 2.601, 7.468], [-0.004, 0.616, 7.535], [-3.236, 0.614, 7.546], [-9.717, 2.6, 7.51], [-3.226, 2.603, 7.519], [-6.466, 2.6, 7.515], [-6.569, 5.181, 9.153], [-9.614, 5.19, 9.189], [-12.96, 3.237, 9.332], [-3.318, 5.195, 9.392], [-12.894, 5.208, 9.387], [-9.751, 3.228, 9.391], [-6.421, 3.226, 9.398], [-3.179, 3.22, 9.409], [-8.081, 0.716, 10.01], [-5.006, 0.636, 10.252], [-11.205, 0.64, 10.262], [-1.633, 0.651, 10.347], [-11.371, 2.645, 10.393], [-1.548, 2.668, 10.44], [-8.093, 2.586, 10.418], [-4.805, 2.636, 10.424], [-5.867, 5.115, 12.086], [-10.508, 5.041, 12.108], [-1.714, 4.964, 12.245], [-12.53, 3.433, 12.614], [-3.923, 3.504, 12.73], [-8.142, 3.708, 12.76], [-8.224, 1.097, 13.291], [-12.554, 0.891, 13.496], [-3.827, 0.951, 13.492], [-6.045, 2.426, 14.209], [-10.391, 2.404, 14.193], [-1.698, 2.363, 14.373], [-3.874, 5.055, 15.874], [-8.208, 5.062, 15.692], [-12.498, 5.035, 15.888], [-6.061, 3.571, 16.591], [-10.324, 3.54, 16.561], [-1.725, 3.594, 16.712], [-6.067, 0.957, 17.2], [-10.344, 0.918, 17.256], [-1.673, 0.985, 17.266], [-3.911, 2.424, 18.03], [-8.21, 2.436, 17.993], [-12.448, 2.439, 18.062], [-6.094, 5.045, 19.582], [-10.335, 5.043, 19.656], [-1.671, 5.029, 19.622], [-8.198, 3.527, 20.4], [-12.473, 3.558, 20.454], [-3.913, 3.595, 20.395], [-8.218, 0.922, 21.08], [-12.478, 0.947, 21.064], [-3.859, 0.978, 20.928], [-6.044, 2.408, 21.753], [-10.334, 2.433, 21.958], [-1.71, 2.426, 21.774]]}}], "notes_on_the_results": {"notes": ["at electron barriers under 0.37 eV the Fermi level is inside r²SCAN's own conduction band, whose electrons may hold the barrier up"]}, "run_times": ["structure search with the learned potential PET-MAD (176 atoms): 694 s on 16 vCPUs (AMD EPYC).", "r²SCAN relaxation in our DFT code (176 atoms): 448 s on 16 vCPUs (Intel Xeon).", "r²SCAN single point in our DFT code (176 atoms): 935 s on 16 vCPUs (AMD EPYC)."]}